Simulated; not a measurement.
{"fragment": "TaI2", "formula": "TaI2", "covered_by": "C*, 13 in the cell, or 9.3 a nm²", "face": "Al₃Ta(110)", "about": "Part of a network of reactions for the thermal atomic layer deposition of Al3Ta on itself. The slab was cut from the crystal at rev-vdW-DF2's lattice (a = 3.846, c = 8.550 Å), and is 8.1 Å thick, with its lowest 57% of atoms held and Al outermost. In rev-vdW-DF2 it had the lowest surface energy of 23 endings of 9 low-index faces that aren't polar, each in its smallest cell, at chemical potentials midway between those of the film's equilibria with its two neighbouring solids. In rev-vdW-DF2's tests of this slab with Cl, CO and an adatom, a finer k-mesh than the energies' moved an energy of adsorption by up to 0.01 eV (0.7%), a wider cell (where the site was the same) by 0.01 eV (0.6%), and more held layers by 0.04 eV (2.3%), where the percentages are of those energies' mean size.", "method": "Plane-wave PAW DFT in our DFT code. rev-vdW-DF2 made the structures and vibrations, from starts that learned potentials proposed, and r²SCAN+rVV10, optB88-vdW and RPBE are single points on those structures. optB88-vdW is close kin to rev-vdW-DF2, so their agreement shows little. RPBE has no dispersion, so it binds large fragments too weakly, to the slab and to each other. A star marks what is adsorbed. Energies are electronic, with no zero-point energy unless they say so. PET-MAD ran with D3 dispersion. The slab is Al66Ta18, with its lowest 48 atoms held, in a cell of 1.40 nm² by 25 Å, with a dipole correction. Its k-mesh is 2×2 shifted for structures and 3×3 for energies, which are extrapolated from a Gaussian smearing of 0.2 eV. Each energy had a search for lower electronic states. rev-vdW-DF2's also tested for a magnet, and the other methods have spin only where it found one. In a bond or a structure the slab's atoms are marked (s) and the layer's (l), and z is from the slab's highest atom under the layer alone. Atoms count as bonded within 1.22 times the sum of their covalent radii plus 0.1 Å, and hollows of different stacking aren't told apart. Wavenumbers are with the slab held still, so by the reduced mass the stretch of a bond to one of its atoms is too low, by up to about half where that atom is much the lighter. The layer is held still too, so the stretch of a heavy atom's bond to one of its light atoms can be several times too low. The layer's copies are spectators, and whatever the equation names is added to them. Every structure has that same count, which stay whole on the slab but are arranged anew, and its energy is taken against the layer alone, as its own search arranged it, which needn't be the lowest way. What is added can squeeze the spectators into the rest of a small cell, which can cost more than on a wide face at this coverage. Only a metal atom that is added, bare or in a complex, may bond to spectators, and not if one of its ligands is their like. Any other bond to one counts as another species, and so as another step. Whether such a layer would form, or last at a process's temperature, isn't tested here.", "the_layer_alone_in_rev-vdW-DF2": {"copies_by_their_bonds": {"C to 4 Al and 1 Ta": 7, "C to 3 Al and 1 Ta": 4, "C to 5 Al and 2 Ta": 1, "C to 4 Al and 2 Ta": 1}, "copies_under_a_slab_atom": 6, "it_rebuilds_the_face": "It moves atoms of the slab by up to about 1.7 Å."}, "known_errors": ["Against 9 binding energies of H, O and small molecules on Ru, Rh and Ir, derived from measurements, the mean absolute error was 0.33 eV (29% of the mean size) in rev-vdW-DF2, 0.49 (43%) in r²SCAN+rVV10, 0.33 (29%) in optB88-vdW and 0.29 (25%) in RPBE. In rev-vdW-DF2, all of them were too strong. RPBE's error is mostly that of NH₃ and two alkanes, which it binds too weakly or not at all. In rev-vdW-DF2, 7 differences between them of over 0.2 eV (0.61 on average) were 25% off, and 100% had the right sign. So rev-vdW-DF2 missed our pass mark (0.2 eV and 25%, with differences under 50% off and 85% right in sign). Trends between faces are barely tested. No measured case had a halogen, a precursor or a large ligand, or was on Mo or a compound.", "In all 26 whole reactions that were checked against tabulated enthalpies (of metal halides, carbonyls and RuO₄), all four methods put the way from the gaseous precursor to the film too far uphill, by a mean 1.6 to 1.9 eV a molecule (47% to 57% of the mean size). Their spread doesn't show this error, and how it's shared among the steps is unknown.", "That check is of clean faces. Among spectators only two values were checked, water's binding among O on Ru and CO's barrier to burning among O on Rh (with 0.44 of a layer, against the measured 0.5), and the mean absolute error was 0.18 eV (20% of the mean size) in rev-vdW-DF2, 0.33 (37%) in r²SCAN+rVV10, 0.18 (21%) in optB88-vdW and 0.27 (30%) in RPBE. These are too few for a pass.", "A lower arrangement may exist. A fragment that is no step's reactant has seldom had such a start.", "Of 161 random states and tops on covered faces, a search twice as long from another seed found one lower by over 0.1 eV for 29 (18%), by 1.12 eV at most, and only a higher one for 25. It found one for 1 of the 2 that had none.", "In 14 random cases with no spin in the narrower cells, VASP's r²SCAN+rVV10 gave the saddles' heights over their two ends within 0.008 eV of this program's on average (1.0% of their mean size), and 0.04 eV at worst."], "search": "The learned potential PET-MAD relaxed 124 starts, and then 64 changes to the lowest. Some were set aside, as two spectators came within bonding distance (77 starts); one of the slab's atoms left its site (7 starts); it broke up (4 starts). Another learned potential relaxed the lowest again. DFT relaxed 4 of the proposed structures.", "reaction": "Ta(solid) + 2 HI(g) → TaI2* + H2(g)", "its_energy_eV": {"covered": {"rev-vdW-DF2": -4.37, "r²SCAN+rVV10": -4.76, "optB88-vdW": -4.33, "RPBE": -3.63, "range": "1.13 eV, 26% of their mean size (0.43 eV without RPBE)", "signs": "agree"}, "clean": {"rev-vdW-DF2": -2.52, "r²SCAN+rVV10": -2.59, "optB88-vdW": -2.68, "RPBE": -1.95}}, "rise_from_the_clean_face_eV": {"rev-vdW-DF2": -1.85, "r²SCAN+rVV10": -2.17, "optB88-vdW": -1.66, "RPBE": -1.68, "range": "0.51 eV, 28% of their mean size (0.51 eV without RPBE)", "signs": "agree"}, "in_rev-vdW-DF2": {"bonded": "Ta to 5 Al and 1 Ta; I to 1 Al (×2); Ta to a spectator's C (×3)", "bonded_on_the_clean_face": "Ta to 4 Al and 1 Ta", "bonds_to_the_slab_Å": {"Ta1–Al(s)": [2.66, 2.77, 2.81, 3.05, 3.19], "Ta1–Ta(s)": [2.9], "I2–Al(s)": [2.65], "I3–Al(s)": [2.86]}, "own_bonds_Å": {"Ta1–I2": 3.29, "Ta1–I3": 2.91}, "bader_charge_e": "not given, as its basins were doubtful", "work_function_eV": {"the_layer_alone": 4.06, "with_it": 4.34}, "to_the_nearest_spectators_Å": ["Ta1–C(l) 2.08", "Ta1–C(l) 2.16", "Ta1–C(l) 2.17"], "structure_Å": "Ta1 0.00 0.00 -0.25; I2 0.90 2.24 1.98; I3 -1.50 -1.42 1.81; Ta(s) -1.71 0.21 -2.58; Al(s) 1.02 0.12 -2.70; Al(s) 0.88 -2.67 -0.23; Al(s) 1.51 2.63 -0.57; Al(s) 2.65 -0.56 0.35; Al(s) -1.06 2.76 -1.46; Al(s) -3.37 -1.52 -0.36; C(l) -1.76 1.06 -0.59; C(l) 1.88 0.72 -1.02; C(l) -0.25 -1.49 -1.81"}, "doubts": ["Some of these results are doubtful; see the notes after them."], "notes_on_the_results": {"doubts": ["TaI2*, with the layer, moves an atom of the slab by about 2.08 Å, so it doesn't simply lie on the face as that was cut.", "TaI2* has a pose 0.57 eV lower in rev-vdW-DF2 that counts as broken, though its Ta–I distance is only 3.78 Å, so its energy depends on where a bond is taken to end.", "In rev-vdW-DF2 3 of 4 starts of TaI2* didn't stay as they were. The lowest of those became TaI* + I*, 0.57 eV below the given state, which may be short-lived."]}, "run_times": ["a search for a fragment's layers with the learned potential PET-MAD (102 atoms): 2,537 s on 16 vCPUs (AMD EPYC).", "anneals by molecular dynamics, and relaxations with a learned potential, and not DFT (97 atoms): 112 s on one shared H100.", "relaxations with a learned potential, and not DFT, 2 runs (97 to 100 atoms): 2 s each on one shared H100.", "rev-vdW-DF2 relaxation of a slab in our DFT code, 9 runs (97 to 100 atoms): 92 to 571 s each on 16 vCPUs (AMD EPYC, Intel Xeon).", "rev-vdW-DF2 single point on a slab in our DFT code, with a search for lower electronic states, 6 runs (97 to 100 atoms): 42 to 942 s each on 16 vCPUs (AMD EPYC, Intel Xeon).", "a search for a fragment's poses with the learned potential PET-MAD (87 atoms): 334 s on 16 vCPUs (AMD EPYC).", "a search for a fragment's poses among spectators with the learned potential PET-MAD (100 atoms): 888 s on 16 vCPUs (AMD EPYC).", "r²SCAN+rVV10 single point on a slab in our DFT code, with a search for lower electronic states, 3 runs (97 to 100 atoms): 208 to 534 s each on 16 vCPUs (Intel Xeon).", "optB88-vdW single point on a slab in our DFT code, with a search for lower electronic states, 3 runs (97 to 100 atoms): 51 to 121 s each on 16 vCPUs (AMD EPYC, Intel Xeon).", "RPBE single point on a slab in our DFT code, with a search for lower electronic states, 3 runs (97 to 100 atoms): 43 to 95 s each on 16 vCPUs (AMD EPYC, Intel Xeon).", "rev-vdW-DF2 force constants of an adsorbate by finite differences in our DFT code (100 atoms): 570 s on 16 vCPUs (Intel Xeon)."]}